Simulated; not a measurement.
{"formula": "C10H15NO2S", "space_group": "P2_1", "property": "effective masses", "method": {"name": "r²SCAN+rVV10 without spin–orbit coupling or phonons, as the bare bands' conductivity masses, averaged over each edge's carriers at 300 K", "program": "The DFT code and BoltzTraP2 26.3.1"}, "notes": ["A carrier's mass is the harmonic mean over directions.", "The distance to the next band is the least at one k-point, among the states within 0.1 eV of the edge.", "Values are capped at 50 mₑ. A heavier mass is only rough, and the interpolation's noise can make it far too light.", "Coordinates of k are in the reciprocal axes of the conventional cell.", "The remaining notes are on the crystal's structure and ground state.", "In a crystal of molecules, the gap in r²SCAN+rVV10 was typically 35 to 45% narrower than by G₀W₀ in our tests."], "values": {"electron_mass_mₑ": 7.4, "electron_masses_by_direction_mₑ": {"along a": 3.9, "along b": 6.7, "normal to the ab plane": "over 50"}, "electron_density_of_states_mass_mₑ": 8.9, "effective_density_of_conduction_states_at_300_K_per_cm3": 6.7e+20, "conduction_bottom_at": "near k = (0.01, 0.18, −0.48)", "distance_to_the_next_conduction_band_eV": 0.09, "hole_mass_mₑ": 3.9, "hole_masses_by_direction_mₑ": {"along a": 2.3, "along b": 3.0, "normal to the ab plane": "over 50"}, "hole_density_of_states_mass_mₑ": 4.3, "effective_density_of_valence_states_at_300_K_per_cm3": 2.3e+20, "valence_top_at": "zone-boundary point k = (0, 0, 0.5)", "distance_to_the_next_valence_band_eV": 0.34}, "structure": {"cell": {"a": 6.727, "b": 6.198, "c": 12.265, "beta": 101.33}, "sites": [["C", "2a", 0.1048, 0.0117, 0.3732], ["C", "2a", 0.1234, 0.8367, 0.3042], ["C", "2a", 0.1826, 1, 0.4862], ["C", "2a", 0.2251, 0.6465, 0.3478], ["C", "2a", 0.2574, 0.2785, 0.8487], ["C", "2a", 0.2608, 0.0481, 0.8063], ["C", "2a", 0.2798, 0.8114, 0.5301], ["C", "2a", 0.3006, 0.6376, 0.4625], ["C", "2a", 0.3507, 0.2922, 0.9725], ["C", "2a", 0.3623, 0.4334, 0.7816], ["H", "2a", 0.0325, 0.1576, 0.3364], ["H", "2a", 0.0631, 0.6776, 0.0237], ["H", "2a", 0.1684, 0.1375, 0.5387], ["H", "2a", 0.2063, 0.5187, 0.2064], ["H", "2a", 0.1815, 0.0349, 0.7199], ["H", "2a", 0.1921, 0.9352, 0.8562], ["H", "2a", 0.2876, 0.1715, 0.0211], ["H", "2a", 0.3004, 0.4208, 0.6926], ["H", "2a", 0.3305, 0.4516, 1.0061], ["H", "2a", 0.345, 0.8012, 0.6181], ["H", "2a", 0.3498, 0.6, 0.8079], ["H", "2a", 0.3781, 0.4919, 0.496], ["H", "2a", 0.4187, 0.0018, 0.8098], ["H", "2a", 0.5133, 0.2633, 0.9819], ["H", "2a", 0.5228, 0.3904, 0.7958], ["O", "2a", 0.0022, 0.0914, 0.1327], ["O", "2a", 0.254, 0.4759, 0.2862], ["N", "2a", 0.1288, 0.7025, 0.1054], ["S", "2a", 0.0093, 0.863, 0.1632]], "relaxed_in": "r²SCAN+rVV10", "starting_structure": "a measured one from the Crystallography Open Database"}, "ground_state": {"method": "r²SCAN+rVV10", "program": "dft", "energy_above_hull_meV_per_atom": 183, "magnetic_order": "none"}, "notes_on_the_results": {"notes": ["The conduction band comes within 0.02 eV of its bottom at the zone-boundary point k = (0, 0, 0.5) too.", "Electrons, whose edge lies at a point near k = (0.01, 0.18, −0.48): 3.94 mₑ along a, 6.73 along b and 500 normal to the ab plane, with a harmonic mean of 7.42. Their band comes within 0.02 eV of that edge at the zone-boundary point k = (0, 0, 0.5), where the gap counts as direct. Their density-of-states mass, with all bands and valleys, is 8.90 mₑ. At the edge's own wavevector, the next band lies 0.43 eV higher. Among the states within 0.1 eV of the edge, that vertical distance falls to about 0.09 eV.", "Holes, whose edge lies at the zone-boundary point k = (0, 0, 0.5): 2.32 mₑ along a, 3.00 along b and over 7500 normal to the ab plane, with a harmonic mean of 3.92. Their density-of-states mass, with all bands and valleys, is 4.33 mₑ. At the edge's own wavevector, the next band lies 0.57 eV lower. Among the states within 0.1 eV of the edge, that vertical distance falls to about 0.34 eV.", "The remaining notes are on the crystal's structure and ground state.", "Its volume ends 8% smaller than in the measured structure from which it began. The calculation leaves out thermal and zero-point expansion."], "on_the_method": {"known_error": "We have no test on crystals of molecules or on bands as narrow as its electrons' and holes', whose masses depend strongly on the functional, and whose real carriers often hop as small polarons."}}, "run_times": {"this_property": ["r²SCAN+rVV10 single point with band energies, 7 runs (58 atoms, 24 k-points): from 9 s (bands at 2 k-points) to 70 s (bands at 320 k-points) on 16 vCPUs (AMD EPYC), summing to 4.5 min.", "BoltzTraP2, band interpolation and Boltzmann transport (58 atoms, 4 bands, 387 irreducible k-points): 11 s on 4 vCPUs (Intel Xeon).", "Together these used 72 vCPU-minutes."]}}